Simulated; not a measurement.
{"material": "amorphous C₃₅H₃₄Si₃₁ at 2.326 g/cm³", "nominal_atomic_percent": {"C": 35.0, "H": 34.0, "Si": 31.0}, "how_its_cells_were_made": "Learned potentials (NEPs) cooled 6 melts of about 129 atoms (starting temperature 3500 to 4000 K) at 8.5 to 33 K/ps, at the stated density. Of several coolings of each, the amorphous one of lowest energy was annealed by the learned potential PET-MAD. The amorphous ones were 5 from the NEP fitted to PBEsol. VASP, in r²SCAN+rVV10 without spin, then relaxed each glass's atoms at 0 K. Springs hindered gas molecules from forming while it was hot. The density is an input. So fast a quench leaves far more dangling bonds than a real film has, and the composition may really crystallise or unmix.", "remarks": ["Some of these results are doubtful; see the notes after them."], "cell": "Number 3 of 5. One cell's values scatter about the glass's.", "atoms_in_the_cell": {"C": 45, "H": 44, "Si": 40}, "structure": {"method": "A learned potential's quench, last relaxed in r²SCAN+rVV10 by our DFT code.", "cubic_cell_side_angstrom": 10.684, "positions_angstrom": {"C": [[2.56, 5.29, 0.74], [8.67, 2.61, 2.55], [4.23, 0.76, 4.39], [7.21, 4.89, 4.43], [5.3, 2.76, 8.57], [1.91, 0.32, 2.62], [10.55, 6.34, 0.02], [5.45, 4.63, 0.03], [8.74, 7.37, 4.92], [5.94, 8.07, 8.29], [0.53, 2.8, 0.97], [6.59, 5.09, 7.65], [10.14, 10.56, 10.42], [9.62, 4.75, 6.65], [6.59, 1.67, 0.17], [1.5, 8.45, 1.4], [3.85, 5.68, 7.88], [3.56, 2.22, 0.37], [7.15, 9.43, 0.16], [6.98, 1.96, 5.22], [6.52, 7.98, 2.99], [2.66, 5.94, 5.0], [0.91, 8.65, 4.48], [0.48, 6.07, 2.93], [4.65, 10.39, 1.48], [1.5, 1.24, 5.41], [7.99, 5.62, 1.73], [5.69, 2.66, 2.65], [2.67, 3.38, 3.12], [4.72, 7.56, 0.58], [9.32, 8.42, 1.95], [6.2, 9.66, 5.68], [4.62, 3.79, 5.43], [9.37, 8.86, 8.33], [0.35, 0.25, 2.54], [2.18, 9.57, 7.11], [7.12, 0.11, 2.9], [7.62, 6.71, 10.04], [0.18, 2.08, 8.54], [4.77, 10.6, 9.08], [3.77, 8.49, 3.59], [4.85, 5.58, 2.83], [3.25, 8.65, 6.43], [5.43, 6.83, 5.56], [7.52, 0.32, 8.32]], "H": [[2.93, 5.86, 8.45], [8.06, 2.87, 8.64], [7.39, 4.36, 7.79], [3.87, 7.95, 10.68], [4.0, 9.83, 9.21], [9.02, 2.28, 10.47], [8.64, 4.96, 2.28], [0.91, 1.35, 8.2], [10.22, 9.47, 8.05], [0.2, 10.2, 9.69], [8.23, 0.5, 7.5], [10.65, 3.74, 0.82], [5.26, 2.68, 7.5], [0.32, 2.7, 3.69], [8.1, 4.02, 10.23], [8.77, 3.44, 1.86], [2.09, 1.5, 6.3], [9.98, 1.96, 7.92], [2.12, 3.86, 6.78], [4.81, 1.22, 6.78], [2.46, 5.3, 10.32], [10.44, 5.32, 10.34], [8.76, 10.51, 5.13], [0.76, 4.12, 4.9], [8.78, 8.76, 7.43], [9.23, 4.98, 7.64], [8.39, 6.95, 7.28], [9.7, 4.84, 4.13], [2.75, 1.77, 8.36], [9.63, 3.66, 6.52], [1.03, 7.15, 6.81], [10.39, 5.39, 2.56], [10.26, 10.31, 6.32], [0.11, 6.96, 9.84], [2.22, 8.77, 0.65], [7.51, 2.3, 6.12], [1.69, 9.06, 7.94], [9.75, 7.89, 8.63], [0.59, 3.08, 8.37], [2.62, 10.48, 7.52], [2.31, 10.63, 10.58], [0.61, 1.87, 5.45], [9.22, 7.82, 5.8], [10.66, 5.07, 6.63]], "Si": [[3.95, 1.67, 9.22], [2.08, 9.14, 3.07], [3.24, 4.73, 6.33], [4.33, 9.6, 5.05], [10.39, 1.75, 10.32], [4.14, 6.73, 4.18], [4.56, 7.39, 7.18], [4.42, 3.88, 3.5], [6.09, 9.88, 7.73], [2.52, 1.52, 3.89], [5.78, 10.66, 0.03], [2.3, 3.41, 1.22], [10.15, 7.7, 3.6], [1.58, 4.86, 3.94], [7.43, 1.56, 1.8], [4.35, 5.78, 1.03], [7.3, 3.13, 3.8], [7.62, 9.15, 2.05], [4.88, 8.6, 2.15], [8.83, 5.48, 5.11], [1.9, 7.51, 5.65], [5.29, 0.73, 2.88], [10.61, 9.64, 1.34], [7.25, 5.08, 0.12], [6.97, 1.97, 9.05], [6.24, 7.93, 10.18], [3.01, 0.52, 1.09], [6.67, 6.05, 2.95], [5.28, 2.89, 0.77], [0.91, 10.14, 5.73], [5.19, 4.59, 8.78], [6.81, 8.0, 4.89], [10.46, 1.96, 2.54], [8.93, 6.93, 0.75], [8.53, 9.96, 9.59], [1.22, 6.57, 1.28], [7.29, 6.73, 8.19], [6.0, 5.07, 5.83], [5.11, 1.96, 5.54], [7.37, 0.19, 4.78]]}}, "density": {"method": "It's an input.", "g_per_cm3": 2.33}, "pressure": {"method": "The static pressure at that density, in r²SCAN+rVV10 by our DFT code.", "known_error": "It was within 1.5 GPa of VASP's in 19 films. It depends on the quench, and isn't a prediction of a deposited film's stress.", "gpa": -0.7}, "thermal_conductivity": {"method": "Calculated by the harmonic theory of Allen and Feldman, in r²SCAN+rVV10 without spin, by our plane-wave PAW DFT code. That relaxed the cell's atoms again at its volume, to 0.003 eV/Å, and found its force constants by perturbation theory, at 500 eV and the k-point (¼, ¼, ¼). They were interpolated to 4×4×4 wavevectors, with the long-ranged forces of the Born charges. A mode's diffusivity sums its couplings to the others by the heat flux, and we gave that sum's delta function a Gaussian's standard deviation of 1.8 meV, which is four spacings of the lower half of the modes. The modes have Bose–Einstein statistics, and the structure is frozen at every temperature. Anharmonicity, the long free paths of sound waves, any electrons' heat and a film's interfaces are left out.", "known_error": "It failed its check, and can read far too low. For 17 films of silicon nitride, silicon and carbon at room temperature, it gave a median 0.7 of the measured value, and 0.4 to 1.0 for eight in ten. It told them apart no better than one constant does. Hydrogenated silicon came out at a third of the measured value, and a bulk diamond-like carbon at under a tenth. Three carbon films read 0.8 to 1.5 at room temperature, and 0.4 to 0.9 at 100 K.", "cautions": ["Some of these results are doubtful; see the notes after them."], "at_300_k_w_per_m_k": 0.946, "along_x_y_and_z_at_300_k_w_per_m_k": [0.881, 1.22, 0.742], "by_temperature_w_per_m_k": {"100 K": 0.369, "150 K": 0.579, "200 K": 0.738, "250 K": 0.857, "300 K": 0.946, "400 K": 1.07, "500 K": 1.14, "600 K": 1.18}, "notes_on_the_results": {"cautions": ["In this cell, halving or doubling the Gaussian changes the value at 100 K by 18%."]}}, "dielectric_response": {"method": "Perturbation theory in r²SCAN+rVV10 by our DFT code, on a shifted 2×2×2 mesh, with the ions' part from the harmonic modes at Γ. One soft mode can dominate that part in a cell.", "known_error": "These weren't checked against measurements, and defect levels in a quenched cell's gap can inflate them. In 16 cells the electronic constant was a median 7% above that of a method in VASP, and the static one 11%.", "electronic_dielectric_constant": 5.37, "static_dielectric_constant": 7.89, "mean_born_charges_e": {"C": -2.03, "H": -0.15, "Si": 2.44}}, "notes_on_the_results": {"remarks": ["1 of the 6 melts ended with crystallites or stacked layers, and is left out."]}, "run_times": ["r²SCAN+rVV10 relaxation, perturbation theory with a field and Allen–Feldman sums in our DFT code (129 atoms): 731 s on 16 vCPUs (AMD EPYC)."]}